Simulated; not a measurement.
{"formula": "LaCu2Ge2", "space_group": "I4/mmm", "property": "surface energy and work function", "of": {"face": "(0 0 1)", "termination": "half a plane of La, with Ge at 1.27 Å beneath it as cut"}, "method": {"name": "r²SCAN on a slab", "program": "dft", "known_error": "In our r²SCAN tests, work functions were 0.2 eV too low on average and up to 0.7 (37 faces of 16 crystals), and five elements' mean surface energies within 21% of measurement; compounds' are untested."}, "notes": ["The surface stress is rough: in our test on one face of a metal, it went from 0.8 to 1.9 N/m with the mesh and the thickness.", "The cut leaves half of one plane on each side, and a face that ends in a whole plane can have very different values.", "The cut breaks 22.4 La–Cu (3.30 Å), 22.4 La–Ge (3.25 Å) and 5.6 Ge–Ge (2.55 Å) bonds per nm², for the two new faces together.", "The slab is bare and stoichiometric. A learned potential (PET-OMat) chose its cut and starting positions, from which r²SCAN relaxed it. A reconstruction may have been missed, and no other thickness was tried."], "caution": "The crystal's structure or ground state is in some doubt; see the notes after the results.", "structure": {"cell": {"a": 4.224, "c": 10.136}, "sites": [["La", "2a", 0, 0, 0], ["Cu", "4d", 0, 0.5, 0.25], ["Ge", "4e", 0, 0, 0.3743]], "relaxed_in": "r²SCAN", "starting_structure": "a calculated one from the Materials Project", "slab": {"atoms": 30, "thickness_A": 15.2, "surface_cell": {"a": 4.22, "b": 8.45, "gamma": 90.0}}}, "values": {"surface_energy_J_per_m2": 1.44, "work_function_eV": 2.58, "tensile_surface_stress_averaged_over_directions_N_per_m": 0.8, "outer_atoms_move_out_from_slab_middle_A": {"La": -0.37}}, "ground_state": {"method": "r²SCAN", "program": "dft", "energy_above_hull_meV_per_atom": 0, "magnetic_order": "none"}, "notes_on_the_results": {"notes": ["Another cut of this face gives 1.48 J/m², as the mean of its two sides.", "The remaining notes are on the crystal's structure and ground state.", "Learned potentials relaxed some other structures of this formula and put them higher, and DFT didn't calculate them, so one may still be lower."]}, "run_times": {"this_property": ["The learned potential PET-OMat, first guess at the structure, which DFT may not use (5 atoms): 10 s on 4 vCPUs (AMD EPYC).", "The learned potential PET-OMat, screening and relaxations of candidate slabs, 3 runs (at most 112 atoms): from 36 s (1 face) to 2.6 min (13 faces) on 16 vCPUs (AMD EPYC), summing to 4.0 min.", "r²SCAN relaxation in a fixed cell, 5 runs (cell with vacuum): from 15 s (15 atoms, 81 k-points, 5 steps) to 1.9 min (30 atoms, 45 k-points, 5 steps) on 16 vCPUs (AMD EPYC), summing to 5.0 min.", "r²SCAN single point (30 atoms, 91 k-points, cell with vacuum): 4 s on one H100 GPU.", "r²SCAN single point, 4 runs: from 11 s (5 atoms, 13×13×13 k-mesh) to 3.5 min (5 atoms, 2,275 k-points) on 4 vCPUs (AMD EPYC), summing to 4.8 min.", "r²SCAN single point, 5 runs: from 20 s (10 atoms, 1,183 k-points) to 63 s (20 atoms, 169 k-points, cell with vacuum) on 16 vCPUs (AMD EPYC), summing to 3.3 min.", "Together these used 3.6 vCPU-hours and 4 s of an H100.", "These runs were for 5 cuts of its faces together."]}}